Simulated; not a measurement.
{"formula": "TiTaMo", "space_group": "Cmcm", "property": "Bader charges", "method": {"name": "r²SCAN, with Bader's analysis of the density", "program": "our DFT code", "known_error": "In our tests on over 100 crystals, our DFT code's and VASP's mean charges of an element differed by 0.01 e in the median, and by about 0.3 e at most, in perchlorates, where our DFT code's match a calculation with all the electrons."}, "notes": ["A Bader charge is not an oxidation state: in a salt it's usually smaller, and in an alloy it also counts how the atoms share the space.", "Our own script averages the atoms' charges, and gives any maximum of the density on a bond between two like atoms of a non-metal or metalloid to those atoms.", "Electrons between the atoms, as in an electride, count as an atom's unless the density has a maximum there.", "The values leave out spin–orbit coupling."], "caution": "The crystal's structure or ground state is in some doubt; see the notes after the results.", "structure": {"cell": {"a": 3.225, "b": 13.643, "c": 4.562}, "sites": [["Ti", "4c", 0, 0.2366, 0.25], ["Ta", "4c", 0, 0.9191, 0.25], ["Mo", "4c", 0, 0.5843, 0.25]], "relaxed_in": "r²SCAN", "starting_structure": "a calculated one from the Alexandria database"}, "values": {"mean_charges_e": {"Ti": 0.86, "Ta": 0.18, "Mo": -1.04}, "mean_basin_volumes_Å3": {"Ti": 12.2, "Ta": 18.0, "Mo": 20.0}}, "ground_state": {"method": "r²SCAN", "program": "our DFT code", "energy_above_hull_meV_per_atom": 28, "magnetic_order": "none"}, "notes_on_the_results": {"notes": ["The remaining notes are on the crystal's structure and ground state.", "Another structure of this formula, one from OQMD in space group C2/m, lies 21 meV per atom below the crystal."]}, "run_times": {"this_property": ["Our DFT code, r²SCAN single point with Bader charges (6 atoms, 900 k-points): 72 s on 4 vCPUs (Intel Xeon)."]}}